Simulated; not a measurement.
{"series": "Fluorite oxides with 1 Mg on cation sites and 1 anion vacancy, in a cell of 32 formula units, as a (001) film at -1% strain", "what_changes": "the host", "about": "These values are gathered from the members' own records, and the series may have further members that aren't given here. A pair of members is compared in the methods that have both. The methods disagree on it if two put it in opposite orders, each by more than any stated margin, and it's otherwise too close to tell if one is within that margin. Signs are counted likewise. A percentage is null where the mean size is within the margin. Agreement between methods doesn't show that they're right.", "quantities": [{"quantity": "the monoclinic (P2₁/c) phase's energy over that of the polar phase in the film's named orientation, in meV per formula unit", "methods_and_checks": ["DFT, from structures that the learned potential PET-MAD proposed. Each semilocal functional has its own relaxations, and any other method is a single point on those of r²SCAN+rVV10. A film is a bulk cell, strained from its own composition's stress-free polar phase. This phase takes its lowest orientation on that plane in r²SCAN+rVV10, while the polar one that it's set against isn't turned. The other methods mostly keep that orientation, which needn't be their lowest. The nearest checks against measurements follow, for r²SCAN+rVV10. The tetragonal phase's energy over the monoclinic's at 0 K, against the heats of that change in hot HfO2 and ZrO2: 28% too high on 2 values (mark 30%); the change is 98% off. This missed our marks. Whether the dopants with which one lab found a high remanent polarisation (Y, La, Sr, Ba, Nd, Sm and Er) favour polar over monoclinic HfO2, at 6.25%, more than those with a low one (Al, Ga, In, Mg, Co and Ni): 42 of 42 pairs go the right way. This met our marks. The order within either group wasn't tested. Which way HfO2's phases move with more Y, Sr, Ba, Mg or Ce, against experiment: 5 of 6 go the right way. This met our marks. The wrong one is Mg's."], "members": [{"member": "Hf0.5Zr0.5O2", "r²SCAN+rVV10": -28.9, "r²SCAN": -43.2, "PBEsol": -44.1, "LDA": -32.1, "HSE06": -51.0}, {"member": "HfO2", "r²SCAN+rVV10": -35.7, "r²SCAN": -50.5, "PBEsol": -49.8, "LDA": -39.4, "HSE06": -54.8}, {"member": "ZrO2", "r²SCAN+rVV10": -24.8, "r²SCAN": -39.0, "PBEsol": -40.9, "LDA": -27.8, "HSE06": -48.8}], "agreement": {"margin": 2.0, "all methods": {"on_each_member's_sign": {"agree": 3, "disagree": 0}, "on_each_pair's_order": {"agree": 3, "disagree": 0}}, "r²SCAN against r²SCAN+rVV10": {"on_each_member's_sign": {"agree": 3, "disagree": 0}, "on_each_pair's_order": {"agree": 3, "disagree": 0}, "mean_difference": -14.4, "mean_absolute_difference_as_percent_of_the_mean_size": 48.4, "mean_absolute_difference_in_changes_between_members_as_percent_of_their_mean_size": 5.5}, "PBEsol against r²SCAN+rVV10": {"on_each_member's_sign": {"agree": 3, "disagree": 0}, "on_each_pair's_order": {"agree": 3, "disagree": 0}, "mean_difference": -15.1, "mean_absolute_difference_as_percent_of_the_mean_size": 50.8, "mean_absolute_difference_in_changes_between_members_as_percent_of_their_mean_size": 18.3}, "LDA against r²SCAN+rVV10": {"on_each_member's_sign": {"agree": 3, "disagree": 0}, "on_each_pair's_order": {"agree": 3, "disagree": 0}, "mean_difference": -3.3, "mean_absolute_difference_as_percent_of_the_mean_size": 11.1, "mean_absolute_difference_in_changes_between_members_as_percent_of_their_mean_size": 6.4}, "HSE06 against r²SCAN+rVV10": {"on_each_member's_sign": {"agree": 3, "disagree": 0}, "on_each_pair's_order": {"agree": 3, "disagree": 0}, "mean_difference": -21.7, "mean_absolute_difference_as_percent_of_the_mean_size": 72.9, "mean_absolute_difference_in_changes_between_members_as_percent_of_their_mean_size": 45.0}}}, {"quantity": "the tetragonal (P4₂/nmc) phase's energy over that of the polar phase in the film's named orientation, in meV per formula unit", "methods_and_checks": ["DFT, from structures that the learned potential PET-MAD proposed. Each semilocal functional has its own relaxations, and any other method is a single point on those of r²SCAN+rVV10. A film is a bulk cell, strained from its own composition's stress-free polar phase. This phase takes its lowest orientation on that plane in r²SCAN+rVV10, while the polar one that it's set against isn't turned. The other methods mostly keep that orientation, which needn't be their lowest. The nearest checks against measurements follow, for r²SCAN+rVV10. The tetragonal phase's energy over the monoclinic's at 0 K, against the heats of that change in hot HfO2 and ZrO2: 28% too high on 2 values (mark 30%); the change is 98% off. This missed our marks. Whether the dopants with which one lab found a high remanent polarisation (Y, La, Sr, Ba, Nd, Sm and Er) favour polar over monoclinic HfO2, at 6.25%, more than those with a low one (Al, Ga, In, Mg, Co and Ni): 42 of 42 pairs go the right way. This met our marks. The order within either group wasn't tested. Which way HfO2's phases move with more Y, Sr, Ba, Mg or Ce, against experiment: 5 of 6 go the right way. This met our marks. The wrong one is Mg's."], "members": [{"member": "Hf0.5Zr0.5O2", "r²SCAN+rVV10": 38.3, "r²SCAN": 42.4, "PBEsol": 35.7, "LDA": 23.2, "HSE06": 38.8}, {"member": "HfO2", "note": "Its own record lists a doubt. The cell that is listed as tetragonal is so only on average. It has distorted with the cell's own period, and only 29% of the Hf and Zr that could have eight bonds keep them. An undistorted tetragonal phase would lie higher.", "r²SCAN+rVV10": 57.0, "r²SCAN": 57.3, "PBEsol": 50.1, "LDA": 46.4, "HSE06": 50.6}, {"member": "ZrO2", "r²SCAN+rVV10": 15.2, "r²SCAN": 20.3, "PBEsol": 14.7, "LDA": -1.9, "HSE06": 21.1}], "agreement": {"margin": 2.0, "all methods": {"on_each_member's_sign": {"agree": 2, "disagree": 0, "too_close_to_tell": 1}, "on_each_pair's_order": {"agree": 3, "disagree": 0}}, "r²SCAN against r²SCAN+rVV10": {"on_each_member's_sign": {"agree": 3, "disagree": 0}, "on_each_pair's_order": {"agree": 3, "disagree": 0}, "mean_difference": 3.17, "mean_absolute_difference_as_percent_of_the_mean_size": 8.6, "mean_absolute_difference_in_changes_between_members_as_percent_of_their_mean_size": 11.5}, "PBEsol against r²SCAN+rVV10": {"on_each_member's_sign": {"agree": 3, "disagree": 0}, "on_each_pair's_order": {"agree": 3, "disagree": 0}, "mean_difference": -3.33, "mean_absolute_difference_as_percent_of_the_mean_size": 9.0, "mean_absolute_difference_in_changes_between_members_as_percent_of_their_mean_size": 15.3}, "LDA against r²SCAN+rVV10": {"on_each_member's_sign": {"agree": 2, "disagree": 0, "too_close_to_tell": 1}, "on_each_pair's_order": {"agree": 3, "disagree": 0}, "mean_difference": -14.3, "mean_absolute_difference_as_percent_of_the_mean_size": 38.7, "mean_absolute_difference_in_changes_between_members_as_percent_of_their_mean_size": 15.6}, "HSE06 against r²SCAN+rVV10": {"on_each_member's_sign": {"agree": 3, "disagree": 0}, "on_each_pair's_order": {"agree": 3, "disagree": 0}, "mean_difference": 0.0, "mean_absolute_difference_as_percent_of_the_mean_size": 11.6, "mean_absolute_difference_in_changes_between_members_as_percent_of_their_mean_size": 29.4}}}, {"quantity": "the best-oriented polar phase's energy over that of the polar phase in the film's named orientation, in meV per formula unit", "methods_and_checks": ["DFT, from structures that the learned potential PET-MAD proposed. Each semilocal functional has its own relaxations, and any other method is a single point on those of r²SCAN+rVV10. A film is a bulk cell, strained from its own composition's stress-free polar phase. This phase takes its lowest orientation on that plane in r²SCAN+rVV10, while the polar one that it's set against isn't turned. The other methods mostly keep that orientation, which needn't be their lowest. The nearest checks against measurements follow, for r²SCAN+rVV10. The tetragonal phase's energy over the monoclinic's at 0 K, against the heats of that change in hot HfO2 and ZrO2: 28% too high on 2 values (mark 30%); the change is 98% off. This missed our marks. Whether the dopants with which one lab found a high remanent polarisation (Y, La, Sr, Ba, Nd, Sm and Er) favour polar over monoclinic HfO2, at 6.25%, more than those with a low one (Al, Ga, In, Mg, Co and Ni): 42 of 42 pairs go the right way. This met our marks. The order within either group wasn't tested. Which way HfO2's phases move with more Y, Sr, Ba, Mg or Ce, against experiment: 5 of 6 go the right way. This met our marks. The wrong one is Mg's."], "members": [{"member": "Hf0.5Zr0.5O2", "r²SCAN+rVV10": 0.0, "r²SCAN": 0.0, "PBEsol": 0.0, "LDA": 0.0, "HSE06": 0.0}, {"member": "HfO2", "r²SCAN+rVV10": 0.0, "r²SCAN": 0.0, "PBEsol": 0.0, "LDA": 0.0, "HSE06": 0.0}, {"member": "ZrO2", "r²SCAN+rVV10": 0.0, "r²SCAN": 0.0, "PBEsol": 0.0, "LDA": 0.0, "HSE06": 0.0}], "agreement": {"margin": 2.0, "all methods": {"on_each_member's_sign": {"agree": 0, "disagree": 0, "too_close_to_tell": 3}, "on_each_pair's_order": {"agree": 0, "disagree": 0, "too_close_to_tell": 3}}, "r²SCAN against r²SCAN+rVV10": {"on_each_member's_sign": {"agree": 0, "disagree": 0, "too_close_to_tell": 3}, "on_each_pair's_order": {"agree": 0, "disagree": 0, "too_close_to_tell": 3}, "mean_difference": 0.0, "mean_absolute_difference_as_percent_of_the_mean_size": null, "mean_absolute_difference_in_changes_between_members_as_percent_of_their_mean_size": null}, "PBEsol against r²SCAN+rVV10": {"on_each_member's_sign": {"agree": 0, "disagree": 0, "too_close_to_tell": 3}, "on_each_pair's_order": {"agree": 0, "disagree": 0, "too_close_to_tell": 3}, "mean_difference": 0.0, "mean_absolute_difference_as_percent_of_the_mean_size": null, "mean_absolute_difference_in_changes_between_members_as_percent_of_their_mean_size": null}, "LDA against r²SCAN+rVV10": {"on_each_member's_sign": {"agree": 0, "disagree": 0, "too_close_to_tell": 3}, "on_each_pair's_order": {"agree": 0, "disagree": 0, "too_close_to_tell": 3}, "mean_difference": 0.0, "mean_absolute_difference_as_percent_of_the_mean_size": null, "mean_absolute_difference_in_changes_between_members_as_percent_of_their_mean_size": null}, "HSE06 against r²SCAN+rVV10": {"on_each_member's_sign": {"agree": 0, "disagree": 0, "too_close_to_tell": 3}, "on_each_pair's_order": {"agree": 0, "disagree": 0, "too_close_to_tell": 3}, "mean_difference": 0.0, "mean_absolute_difference_as_percent_of_the_mean_size": null, "mean_absolute_difference_in_changes_between_members_as_percent_of_their_mean_size": null}}}, {"quantity": "the polar phase's gap, in eV", "methods_and_checks": ["DFT, from structures that the learned potential PET-MAD proposed. Each semilocal functional has its own relaxations, and any other method is a single point on those of r²SCAN+rVV10. A film is a bulk cell, strained from its own composition's stress-free polar phase. The gap counts a defect's level. The nearest checks against measurements follow. The HSE06 gap, against a film of Hf0.5Zr0.5O2: 6% too high on 1 value (mark 10%). This met our marks."], "members": [{"member": "Hf0.5Zr0.5O2", "r²SCAN+rVV10": 4.13, "r²SCAN": 4.19, "PBEsol": 3.69, "LDA": 3.67, "HSE06": 5.28}, {"member": "HfO2", "r²SCAN+rVV10": 4.21, "r²SCAN": 4.29, "PBEsol": 3.78, "LDA": 3.73, "HSE06": 5.38}, {"member": "ZrO2", "r²SCAN+rVV10": 4.02, "r²SCAN": 4.08, "PBEsol": 3.6, "LDA": 3.58, "HSE06": 5.16}], "agreement": {"margin": 0.03, "all methods": {"on_each_member's_sign": {"agree": 3, "disagree": 0}, "on_each_pair's_order": {"agree": 3, "disagree": 0}}, "r²SCAN against r²SCAN+rVV10": {"on_each_member's_sign": {"agree": 3, "disagree": 0}, "on_each_pair's_order": {"agree": 3, "disagree": 0}, "mean_difference": 0.0667, "mean_absolute_difference_as_percent_of_the_mean_size": 1.6, "mean_absolute_difference_in_changes_between_members_as_percent_of_their_mean_size": 10.5}, "PBEsol against r²SCAN+rVV10": {"on_each_member's_sign": {"agree": 3, "disagree": 0}, "on_each_pair's_order": {"agree": 3, "disagree": 0}, "mean_difference": -0.43, "mean_absolute_difference_as_percent_of_the_mean_size": 10.4, "mean_absolute_difference_in_changes_between_members_as_percent_of_their_mean_size": 10.5}, "LDA against r²SCAN+rVV10": {"on_each_member's_sign": {"agree": 3, "disagree": 0}, "on_each_pair's_order": {"agree": 3, "disagree": 0}, "mean_difference": -0.46, "mean_absolute_difference_as_percent_of_the_mean_size": 11.2, "mean_absolute_difference_in_changes_between_members_as_percent_of_their_mean_size": 21.1}, "HSE06 against r²SCAN+rVV10": {"on_each_member's_sign": {"agree": 3, "disagree": 0}, "on_each_pair's_order": {"agree": 3, "disagree": 0}, "mean_difference": 1.15, "mean_absolute_difference_as_percent_of_the_mean_size": 28.0, "mean_absolute_difference_in_changes_between_members_as_percent_of_their_mean_size": 15.8}}}, {"quantity": "the barrier to uniform reversal by the tetragonal structure, in meV per formula unit", "methods_and_checks": ["DFT, from structures that the learned potential PET-MAD proposed. Each semilocal functional has its own relaxations, and any other method is a single point on those of r²SCAN+rVV10. A film is a bulk cell, strained from its own composition's stress-free polar phase. A barrier is its top over the starting state, so it leaves out the larger climb from any lower structure on the way. Barriers have no measured values. The nearest checks against measurements follow, for r²SCAN+rVV10. The steepest slope of a uniform reversal's energy against its polarisation, on the route where it's least, against the coercive fields along c of (111) HfO2 films with Ce, Y or Zr: 7.7 times as large on 5 values (mark 50%). This missed our marks. Films switch by nuclei and moving walls."], "members": [{"member": "Hf0.5Zr0.5O2", "r²SCAN+rVV10": 51.0, "r²SCAN": 52.2, "PBEsol": 47.9, "LDA": 43.4, "HSE06": 48.1}, {"member": "HfO2", "r²SCAN+rVV10": 72.5, "r²SCAN": 73.4, "PBEsol": 67.1, "LDA": 63.7, "HSE06": 66.9}, {"member": "ZrO2", "r²SCAN+rVV10": 32.8, "r²SCAN": 32.9, "PBEsol": 31.3, "LDA": 26.5, "HSE06": 31.6}], "agreement": {"margin": 2.0, "all methods": {"on_each_member's_sign": {"agree": 3, "disagree": 0}, "on_each_pair's_order": {"agree": 3, "disagree": 0}}, "r²SCAN against r²SCAN+rVV10": {"on_each_member's_sign": {"agree": 3, "disagree": 0}, "on_each_pair's_order": {"agree": 3, "disagree": 0}, "mean_difference": 0.733, "mean_absolute_difference_as_percent_of_the_mean_size": 1.4, "mean_absolute_difference_in_changes_between_members_as_percent_of_their_mean_size": 2.8}, "PBEsol against r²SCAN+rVV10": {"on_each_member's_sign": {"agree": 3, "disagree": 0}, "on_each_pair's_order": {"agree": 3, "disagree": 0}, "mean_difference": -3.33, "mean_absolute_difference_as_percent_of_the_mean_size": 6.4, "mean_absolute_difference_in_changes_between_members_as_percent_of_their_mean_size": 9.8}, "LDA against r²SCAN+rVV10": {"on_each_member's_sign": {"agree": 3, "disagree": 0}, "on_each_pair's_order": {"agree": 3, "disagree": 0}, "mean_difference": -7.57, "mean_absolute_difference_as_percent_of_the_mean_size": 14.5, "mean_absolute_difference_in_changes_between_members_as_percent_of_their_mean_size": 6.3}, "HSE06 against r²SCAN+rVV10": {"on_each_member's_sign": {"agree": 3, "disagree": 0}, "on_each_pair's_order": {"agree": 3, "disagree": 0}, "mean_difference": -3.23, "mean_absolute_difference_as_percent_of_the_mean_size": 6.2, "mean_absolute_difference_in_changes_between_members_as_percent_of_their_mean_size": 11.1}}}, {"quantity": "the barrier to uniform reversal across the cation planes, in meV per formula unit", "methods_and_checks": ["DFT, from structures that the learned potential PET-MAD proposed. Each semilocal functional has its own relaxations, and any other method is a single point on those of r²SCAN+rVV10. A film is a bulk cell, strained from its own composition's stress-free polar phase. A barrier is its top over the starting state, so it leaves out the larger climb from any lower structure on the way. Barriers have no measured values. The nearest checks against measurements follow, for r²SCAN+rVV10. The steepest slope of a uniform reversal's energy against its polarisation, on the route where it's least, against the coercive fields along c of (111) HfO2 films with Ce, Y or Zr: 7.7 times as large on 5 values (mark 50%). This missed our marks. Films switch by nuclei and moving walls."], "members": [{"member": "Hf0.5Zr0.5O2", "r²SCAN+rVV10": 142.4, "r²SCAN": 152.1, "PBEsol": 143.1, "LDA": 140.6, "HSE06": 166.7}, {"member": "HfO2", "r²SCAN+rVV10": 160.1, "r²SCAN": 169.3, "PBEsol": 156.2, "LDA": 152.8, "HSE06": 183.2}, {"member": "ZrO2", "r²SCAN+rVV10": 123.6, "r²SCAN": 132.8, "PBEsol": 128.7, "LDA": 129.6, "HSE06": 151.1}], "agreement": {"margin": 2.0, "all methods": {"on_each_member's_sign": {"agree": 3, "disagree": 0}, "on_each_pair's_order": {"agree": 3, "disagree": 0}}, "r²SCAN against r²SCAN+rVV10": {"on_each_member's_sign": {"agree": 3, "disagree": 0}, "on_each_pair's_order": {"agree": 3, "disagree": 0}, "mean_difference": 9.37, "mean_absolute_difference_as_percent_of_the_mean_size": 6.6, "mean_absolute_difference_in_changes_between_members_as_percent_of_their_mean_size": 1.4}, "PBEsol against r²SCAN+rVV10": {"on_each_member's_sign": {"agree": 3, "disagree": 0}, "on_each_pair's_order": {"agree": 3, "disagree": 0}, "mean_difference": 0.633, "mean_absolute_difference_as_percent_of_the_mean_size": 2.3, "mean_absolute_difference_in_changes_between_members_as_percent_of_their_mean_size": 24.7}, "LDA against r²SCAN+rVV10": {"on_each_member's_sign": {"agree": 3, "disagree": 0}, "on_each_pair's_order": {"agree": 3, "disagree": 0}, "mean_difference": -1.03, "mean_absolute_difference_as_percent_of_the_mean_size": 3.5, "mean_absolute_difference_in_changes_between_members_as_percent_of_their_mean_size": 36.4}, "HSE06 against r²SCAN+rVV10": {"on_each_member's_sign": {"agree": 3, "disagree": 0}, "on_each_pair's_order": {"agree": 3, "disagree": 0}, "mean_difference": 25.0, "mean_absolute_difference_as_percent_of_the_mean_size": 17.6, "mean_absolute_difference_in_changes_between_members_as_percent_of_their_mean_size": 12.1}}}, {"quantity": "the barrier on the lowest free path found, in meV per formula unit", "methods_and_checks": ["DFT, from structures that the learned potential PET-MAD proposed. Each semilocal functional has its own relaxations, and any other method is a single point on those of r²SCAN+rVV10. A film is a bulk cell, strained from its own composition's stress-free polar phase. A barrier is its top over the starting state, so it leaves out the larger climb from any lower structure on the way. On a free path the rows of atoms needn't reverse in step, so its barrier depends on the cell's size. The main method is r²SCAN+rVV10. The other methods have only the saddle that is highest in the main one. Barriers have no measured values. The nearest checks against measurements follow, for r²SCAN+rVV10. The steepest slope of a uniform reversal's energy against its polarisation, on the route where it's least, against the coercive fields along c of (111) HfO2 films with Ce, Y or Zr: 7.7 times as large on 5 values (mark 50%). This missed our marks. Films switch by nuclei and moving walls."], "members": [{"member": "Hf0.5Zr0.5O2", "note": "Its own record lists a doubt. In PET-MAD the free path passes through a structure 42 meV per formula unit below both polar states. The barrier that is given counts from the start, and the climb out of that structure is larger.", "r²SCAN+rVV10": 31.8, "r²SCAN": 32.7, "PBEsol": 30.6, "LDA": 32.2, "HSE06": 35.4}, {"member": "HfO2", "note": "Its own record lists a doubt. In PET-MAD the free path passes through a structure 50 meV per formula unit below both polar states. The barrier that is given counts from the start, and the climb out of that structure is larger.", "r²SCAN+rVV10": 32.3, "r²SCAN": 32.0, "PBEsol": 29.9, "LDA": 32.7, "HSE06": 34.1}, {"member": "ZrO2", "note": "Its own record lists a doubt. In PET-MAD the free path passes through a structure 36 meV per formula unit below both polar states. The barrier that is given counts from the start, and the climb out of that structure is larger.", "r²SCAN+rVV10": 28.9, "r²SCAN": 29.9, "PBEsol": 28.2, "HSE06": 33.2}]}, {"quantity": "the polarisation that reverses by the tetragonal structure, in μC/cm²", "methods_and_checks": ["DFT, from structures that the learned potential PET-MAD proposed. Each semilocal functional has its own relaxations, and any other method is a single point on those of r²SCAN+rVV10. A film is a bulk cell, strained from its own composition's stress-free polar phase. The nearest checks against measurements follow, for r²SCAN+rVV10. The polarisation by the tetragonal route, against spontaneous ones inferred from Y-doped HfO2 films: 12% off on 3 values (mark 20%). This met our marks. That polarisation, against √3 times the remanent one of (111) HfO2 films with Ce, Y or Zr: 2.1 times as large on 5 values (mark 20%); the changes are 46% off; 2 of 2 go the right way. This missed our marks. A remanent value counts only the part of a film that is polar and switches."], "members": [{"member": "Hf0.5Zr0.5O2", "r²SCAN+rVV10": 52.6, "r²SCAN": 51.2, "PBEsol": 53.2, "LDA": 54.6}, {"member": "HfO2", "r²SCAN+rVV10": 53.1, "r²SCAN": 51.6, "PBEsol": 53.4, "LDA": 55.3}, {"member": "ZrO2", "r²SCAN+rVV10": 52.5, "r²SCAN": 51.0, "PBEsol": 53.1, "LDA": 54.2}], "agreement": {"margin": 0.3, "all methods": {"on_each_member's_sign": {"agree": 3, "disagree": 0}, "on_each_pair's_order": {"agree": 0, "disagree": 0, "too_close_to_tell": 3}}, "r²SCAN against r²SCAN+rVV10": {"on_each_member's_sign": {"agree": 3, "disagree": 0}, "on_each_pair's_order": {"agree": 2, "disagree": 0, "too_close_to_tell": 1}, "mean_difference": -1.47, "mean_absolute_difference_as_percent_of_the_mean_size": 2.8, "mean_absolute_difference_in_changes_between_members_as_percent_of_their_mean_size": 16.7}, "PBEsol against r²SCAN+rVV10": {"on_each_member's_sign": {"agree": 3, "disagree": 0}, "on_each_pair's_order": {"agree": 0, "disagree": 0, "too_close_to_tell": 3}, "mean_difference": 0.5, "mean_absolute_difference_as_percent_of_the_mean_size": 0.9, "mean_absolute_difference_in_changes_between_members_as_percent_of_their_mean_size": 50.0}, "LDA against r²SCAN+rVV10": {"on_each_member's_sign": {"agree": 3, "disagree": 0}, "on_each_pair's_order": {"agree": 2, "disagree": 0, "too_close_to_tell": 1}, "mean_difference": 1.97, "mean_absolute_difference_as_percent_of_the_mean_size": 3.7, "mean_absolute_difference_in_changes_between_members_as_percent_of_their_mean_size": 83.3}}}, {"quantity": "the polarisation that reverses across the cation planes, in μC/cm²", "methods_and_checks": ["DFT, from structures that the learned potential PET-MAD proposed. Each semilocal functional has its own relaxations, and any other method is a single point on those of r²SCAN+rVV10. A film is a bulk cell, strained from its own composition's stress-free polar phase. The nearest checks against measurements follow, for r²SCAN+rVV10. The polarisation by the tetragonal route, against spontaneous ones inferred from Y-doped HfO2 films: 12% off on 3 values (mark 20%). This met our marks. That polarisation, against √3 times the remanent one of (111) HfO2 films with Ce, Y or Zr: 2.1 times as large on 5 values (mark 20%); the changes are 46% off; 2 of 2 go the right way. This missed our marks. A remanent value counts only the part of a film that is polar and switches."], "members": [{"member": "Hf0.5Zr0.5O2", "r²SCAN+rVV10": 65.6, "r²SCAN": 66.5, "PBEsol": 65.4, "LDA": 65.9}, {"member": "HfO2", "r²SCAN+rVV10": 66.2, "r²SCAN": 67.1, "PBEsol": 66.0, "LDA": 66.2}, {"member": "ZrO2", "r²SCAN+rVV10": 64.7, "r²SCAN": 65.7, "PBEsol": 64.7, "LDA": 65.4}], "agreement": {"margin": 0.3, "all methods": {"on_each_member's_sign": {"agree": 3, "disagree": 0}, "on_each_pair's_order": {"agree": 2, "disagree": 0, "too_close_to_tell": 1}}, "r²SCAN against r²SCAN+rVV10": {"on_each_member's_sign": {"agree": 3, "disagree": 0}, "on_each_pair's_order": {"agree": 3, "disagree": 0}, "mean_difference": 0.933, "mean_absolute_difference_as_percent_of_the_mean_size": 1.4, "mean_absolute_difference_in_changes_between_members_as_percent_of_their_mean_size": 6.7}, "PBEsol against r²SCAN+rVV10": {"on_each_member's_sign": {"agree": 3, "disagree": 0}, "on_each_pair's_order": {"agree": 3, "disagree": 0}, "mean_difference": -0.133, "mean_absolute_difference_as_percent_of_the_mean_size": 0.2, "mean_absolute_difference_in_changes_between_members_as_percent_of_their_mean_size": 13.3}, "LDA against r²SCAN+rVV10": {"on_each_member's_sign": {"agree": 3, "disagree": 0}, "on_each_pair's_order": {"agree": 2, "disagree": 0, "too_close_to_tell": 1}, "mean_difference": 0.333, "mean_absolute_difference_as_percent_of_the_mean_size": 0.5, "mean_absolute_difference_in_changes_between_members_as_percent_of_their_mean_size": 46.7}}}]}